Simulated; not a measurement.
{"formula": "SnGe2Te2Se", "space_group": "Cmc2_1", "property": "electric field gradients and quadrupole couplings", "method": {"name": "r²SCAN+rVV10", "program": "dft", "known_error": "In our tests on 74 crystals, 83 quadrupole couplings of various elements lay typically 10% from the measured ones, and within 25% four times in five, though small ones can be far off."}, "notes": ["The gradients are for atoms at rest. Vzz is the tensor's principal value of largest size. A coupling is the size of eQVzz/h, for the isotope's tabulated quadrupole moment Q (Stone, IAEA, INDC(NDS)-0833, 2021).", "Spin–orbit coupling is left out, which can move the gradients at and beside Sn and Te. In our tests it moved some heavy elements' by next to nothing, and Bi's in Bi₂Se₃ by over half."], "caution": "Some of these results are doubtful; see the notes after them.", "values": {"sites": {"Sn": {"Vzz_1e21_V_per_m2": -11.5, "asymmetry": 0.9}, "Ge": {"Vzz_1e21_V_per_m2": -5.31, "asymmetry": 0.53, "Vzz_axis": "at 56° to its shortest bond (to Se)", "isotope": "73Ge", "quadrupole_coupling_size_MHz": 25.2, "highest_NQR_line_MHz": 4.1}, "Te": {"Vzz_1e21_V_per_m2": -5.29, "asymmetry": 0.7}, "Se": {"Vzz_1e21_V_per_m2": -6.33, "asymmetry": 0.86}}}, "structure": {"cell": {"a": 11.629, "b": 11.333, "c": 6.115}, "sites": [["Sn", "4a", 0, 0.1656, 0], ["Ge", "8b", 0.1623, 0.3202, 0.4842], ["Te", "8b", 0.1735, 0.3507, 0.9551], ["Se", "4a", 0, 0.1726, 0.466]], "relaxed_in": "r²SCAN+rVV10", "starting_structure": "a calculated one from the Alexandria database"}, "ground_state": {"method": "r²SCAN+rVV10", "program": "dft", "energy_above_hull_meV_per_atom": 147, "magnetic_order": "none"}, "notes_on_the_results": {"notes": ["By Löwdin's projections, Ge's p orbital along the axis of Vzz holds 0.79 electrons, and the two across it 0.67 each on average. These counts move charge from anions to cations, so they compare only between sites with like neighbours, and to about 0.03 electron. In our tests an imbalance of under 0.2 electron followed the gradient poorly.", "Where the asymmetry is near 1, Vzz's sign and axis say little.", "The remaining notes are on the crystal's structure and ground state.", "In r²SCAN+rVV10, a gap as narrow as this crystal's is often half the real one, or less."]}, "run_times": {"this_property": ["r²SCAN+rVV10 single point with electric field gradients (12 atoms, 96 k-points): 47 s on 4 vCPUs (AMD EPYC).", "r²SCAN+rVV10 single point (12 atoms, 96 k-points): 70 s on 4 vCPUs (AMD EPYC).", "Together these used 7.8 vCPU-minutes."]}}